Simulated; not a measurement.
{"formula": "C10H10Cl5FeN2", "space_group": "Ama2", "property": "band gap", "method": {"name": "HSE06, without phonons or spin–orbit coupling", "program": "dft", "known_error": "In our tests on 44 magnetic insulators of 3d metals, HSE06 missed the measured gap, mostly an edge of absorption, by 0.7 eV on average, and was usually too wide."}, "notes": ["Excitations within a partly filled d shell can absorb light far below this gap.", "Coordinates of k are in the reciprocal axes of the conventional cell.", "The remaining notes are on the crystal's structure and ground state.", "r²SCAN+rVV10 can choose the wrong magnetic order, or give one to a crystal that really has none."], "structure": {"cell": {"a": 16.69, "b": 11.272, "c": 7.288}, "sites": [["N", "4b", 0.25, 0.0817, 0], ["N", "4b", 0.25, 0.3676, 0.1558], ["H", "4b", 0.25, 0.0394, 0.1252], ["H", "4b", 0.25, 0.4098, 0.0305], ["H", "8c", 0.1199, 0.1885, 0.6998], ["H", "8c", 0.12, 0.2678, 0.4616], ["H", "8c", 0.1262, 0.0839, 0.9978], ["H", "8c", 0.1261, 0.3671, 0.1592], ["Fe", "4a", 0, 0, 0.3361], ["C", "4b", 0.25, 0.1977, 0.6701], ["C", "4b", 0.25, 0.2583, 0.4909], ["C", "8c", 0.178, 0.2868, 0.4028], ["C", "8c", 0.178, 0.1675, 0.7569], ["C", "8c", 0.1794, 0.109, 0.9225], ["C", "8c", 0.1794, 0.3417, 0.2342], ["Cl", "4a", 0, 0, 0.6449], ["Cl", "8c", 0.0079, 0.17, 0.1767], ["Cl", "8c", 0.1461, 0.4833, 0.8355]], "relaxed_in": "r²SCAN+rVV10", "starting_structure": "a measured one from the Crystallography Open Database"}, "values": {"band_gap_eV": 2.95, "gap_type": "direct", "valence_top_at": "zone-boundary point k = (0.5, 0.5, 0.5)", "conduction_bottom_at": "zone-boundary point k = (0.5, 0.5, 0.5)", "least_direct_gap_eV": 2.95}, "ground_state": {"method": "r²SCAN+rVV10", "program": "dft", "energy_above_hull_meV_per_atom": 171, "band_gap_eV": 1.83, "magnetic_order": "antiferromagnetic"}, "notes_on_the_results": {"notes": ["The valence bands are as high at a point near k = (0.5, 0.44, 0), to within 0.01 eV."]}, "run_times": {"this_property": ["HSE06 single point with band energies (56 atoms, 12 k-points, bands at 4 k-points, spin-polarised): 1.9 min on 32 vCPUs (Intel Xeon)."]}}